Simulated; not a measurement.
{"formula": "Rb2NaVOF5", "space_group": "I4mm", "property": "Bader charges", "method": {"name": "r²SCAN+U (U = 1 eV on V), with Bader's analysis of the density", "program": "our DFT code", "known_error": "In our tests on over 100 crystals, our DFT code's and VASP's mean charges of an element differed by 0.01 e in the median, and by about 0.3 e at most, in perchlorates, where our DFT code's match a calculation with all the electrons."}, "notes": ["A Bader charge is not an oxidation state: in a salt it's usually smaller, and in an alloy it also counts how the atoms share the space.", "Our own script averages the atoms' charges, and gives any maximum of the density on a bond between two like atoms of a non-metal or metalloid to those atoms.", "The remaining notes are on the crystal's structure and ground state.", "In our tests on five chlorides and bromides, the gap in r²SCAN with a U was up to 1.5 eV too narrow. We have tested no fluoride, whose gap may be several eV too narrow.", "r²SCAN+U can choose the wrong magnetic order, or give one to a crystal that really has none.", "A U can give moments to a compound with one d electron that really has none, as it does the metal SrVO₃, and VO₂, whose ions really pair."], "caution": "The crystal's structure or ground state is in some doubt; see the notes after the results.", "values": {"mean_charges_e": {"Rb": 0.9, "Na": 0.9, "V": 2.27, "O": -0.99, "F": -0.8}, "mean_basin_volumes_Å3": {"Rb": 23.2, "Na": 8.0, "V": 6.9, "O": 15.4, "F": 14.5}}, "structure": {"cell": {"a": 5.979, "c": 8.342}, "sites": [["Rb", "4b", 0, 0.5, 0], ["Na", "2a", 0, 0, 0.2486], ["V", "2a", 0, 0, 0.7335], ["O", "2a", 0, 0, 0.5369], ["F", "2a", 0, 0, 0.9765], ["F", "8c", 0.229, 0.229, 0.7574]], "relaxed_in": "r²SCAN+U (U = 1 eV on V)", "starting_structure": "a calculated one from the Alexandria database"}, "ground_state": {"method": "r²SCAN+U", "program": "our DFT code", "energy_above_hull_meV_per_atom": 0, "magnetic_order": "ferromagnetic", "kind_of_order_is_decided_in_this_method": false}, "notes_on_the_results": {"notes": ["The remaining notes are on the crystal's structure and ground state.", "The magnetic order is undecided, since the lowest states are too close to rank with confidence.", "The gap depends on the order: in r²SCAN+U and on the same k-points, another state, with opposed spins and no net moment, has a gap that is 0.10 eV wider."]}, "run_times": {"this_property": ["Our DFT code, r²SCAN+U single point with Bader charges (10 atoms, 384 k-points, spin-polarised): 65 s on 4 vCPUs (Intel Xeon)."]}}